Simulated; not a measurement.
{"material": "amorphous Ge₀.₉Y₀.₁O₁.₉₅ on GaN", "family": "amorphous insulators on GaN and silicon carbide", "design": {"channel": "GaN", "host": "Ge", "guest": "Y", "share": 0.1, "nitrogen": 0}, "what": "one periodic stack of amorphous Ge₀.₉Y₀.₁O₁.₉₅ and GaN(0001), with two interfaces", "formula": "Ga120Y4Ge36H18N120O87", "method": "Quenched from the melt with the learned potential PET-MAD, and partly relaxed in r²SCAN with the channel's inner planes held. The barriers use this stack's line-up, HSE06 edges for the channel, and dielectric-dependent PBE0 edges for the vibrating glass. The channel is two mirrored halves, whose backs are capped with hydrogen and face each other across a gap.", "check_against_measurements": {"summary": "Barriers for holes were compared with 18 photoemission values from three groups, mostly of simple oxides on GaN. A change of insulator within one group's values was 0.63 eV off, against 1.03 eV for predicting no change, but among the metal oxides alone it was hardly better than predicting no change. Barriers for electrons failed the same check (1.6 eV off, no better than no change), and oxynitrides, the interface's own dipole and the other properties are unchecked.", "properties": {"barrier for holes": {"bar": "missed, with an error in a change of 0.63 eV, where 0.5 was allowed and predicting no change gives 1.03", "least_change_taken_as_resolved": "0.65 eV"}}, "failed": {"barrier for electrons": "an error in a change of 1.63 eV, against a bar of 0.50 and 1.60 for predicting no change"}}, "known_limit": "Against 12 measured cases on GaN and SiC, ten of this method's conduction edges were within about 0.8 eV, as often high as low. MgO's was about 3 eV too low, and that of an oxide of Al and Ti 1.5 eV too high. So a change in the barrier for electrons between insulators was no better than predicting none.", "caveats": ["By our own rule, a cell is partly crystallised if its cations' strongest Bragg peak is over half a perfect crystal's. Glassy ones have 0.15 to 0.4 of it, and some lie between.", "The hybrid's gaps of these glasses can miss those of real films by about 2 eV either way. Silica's is 9.9 eV against a measured 8.9 (Afanas'ev and Stesmans, 2000), and MgO's barriers on GaN are 2.3 eV for holes and 0.1 for electrons, against a measured 1.2 and 2.8 (Supardan and colleagues, 2019)."], "quench_ps": 13.8, "partly_crystallised": false, "strongest_bragg_peak_of_the_cations": 0.224, "barriers_ev": {"electrons": 0.979, "holes": 2.119}, "r2scan_gap_at_one_k_point_ev": 2.134, "largest_force_left_ev_angstrom": 0.097, "structure_from_learned_potential": {"lattice_angstrom": [[9.567, 5.524, 0.0], [-9.567, 5.524, 0.0], [0.0, 0.0, 47.319]], "sites_fractional": [["Ga", 0.0058, 0.505, 0.5911], ["Ga", 0.1685, 0.8343, 0.5944], ["Ga", 0.0072, 0.0036, 0.592], ["Ga", 0.1679, 0.3332, 0.5929], ["Ga", 0.3347, 0.6717, 0.5933], ["Ga", 0.3414, 0.169, 0.5944], ["Ga", 0.5024, 0.5025, 0.5928], ["Ga", 0.6682, 0.8344, 0.5937], ["Ga", 0.5134, 0.998, 0.5933], ["Ga", 0.6764, 0.3375, 0.5944], ["Ga", 0.8306, 0.662, 0.5912], ["Ga", 0.8291, 0.1646, 0.5944], ["N", 0.1702, 0.6723, 0.5789], ["N", 0.3418, 0.0006, 0.5818], ["N", 0.1736, 0.1686, 0.5792], ["N", 0.3319, 0.5021, 0.5801], ["N", 0.5029, 0.8298, 0.5782], ["N", 0.5077, 0.3363, 0.5804], ["N", 0.6659, 0.6681, 0.5786], ["N", 0.8383, 0.0024, 0.5808], ["N", 0.6702, 0.1704, 0.5787], ["N", 0.8373, 0.5005, 0.5781], ["N", 0.0002, 0.8337, 0.5798], ["N", 0.0014, 0.3319, 0.5794], ["Ga", 0.1674, 0.6677, 0.5381], ["Ga", 0.335, 0.0002, 0.5393], ["Ga", 0.1681, 0.1673, 0.5381], ["Ga", 0.333, 0.5007, 0.5385], ["Ga", 0.5004, 0.8327, 0.5379], ["Ga", 0.5017, 0.3337, 0.5389], ["Ga", 0.666, 0.667, 0.538], ["Ga", 0.8335, 0.0005, 0.5387], ["Ga", 0.6674, 0.1675, 0.5382], ["Ga", 0.8331, 0.4992, 0.5377], ["Ga", 0.0001, 0.8331, 0.5383], ["Ga", 1.0, 0.3327, 0.5384], ["N", 0.0, 0.5, 0.5245], ["N", 0.1667, 0.8333, 0.5245], ["N", 0.0, 0.0, 0.5245], ["N", 0.1667, 0.3333, 0.5245], ["N", 0.3333, 0.6667, 0.5245], ["N", 0.3333, 0.1667, 0.5245], ["N", 0.5, 0.5, 0.5245], ["N", 0.6667, 0.8333, 0.5245], ["N", 0.5, 0.0, 0.5245], ["N", 0.6667, 0.3333, 0.5245], ["N", 0.8333, 0.6667, 0.5245], ["N", 0.8333, 0.1667, 0.5245], ["Ga", 0.0, 0.5, 0.4832], ["Ga", 0.1667, 0.8333, 0.4832], ["Ga", 0.0, 0.0, 0.4832], ["Ga", 0.1667, 0.3333, 0.4832], ["Ga", 0.3333, 0.6667, 0.4832], ["Ga", 0.3333, 0.1667, 0.4832], ["Ga", 0.5, 0.5, 0.4832], ["Ga", 0.6667, 0.8333, 0.4832], ["Ga", 0.5, 0.0, 0.4832], ["Ga", 0.6667, 0.3333, 0.4832], ["Ga", 0.8333, 0.6667, 0.4832], ["Ga", 0.8333, 0.1667, 0.4832], ["N", 0.1667, 0.6667, 0.4696], ["N", 0.3333, 1.0, 0.4696], ["N", 0.1667, 0.1667, 0.4696], ["N", 0.3333, 0.5, 0.4696], ["N", 0.5, 0.8333, 0.4696], ["N", 0.5, 0.3333, 0.4696], ["N", 0.6667, 0.6667, 0.4696], ["N", 0.8333, 1.0, 0.4696], ["N", 0.6667, 0.1667, 0.4696], ["N", 0.8333, 0.5, 0.4696], ["N", 0.0, 0.8333, 0.4696], ["N", 1.0, 0.3333, 0.4696], ["Ga", 0.1667, 0.6667, 0.4283], ["Ga", 0.3333, 1.0, 0.4283], ["Ga", 0.1667, 0.1667, 0.4283], ["Ga", 0.3333, 0.5, 0.4283], ["Ga", 0.5, 0.8333, 0.4283], ["Ga", 0.5, 0.3333, 0.4283], ["Ga", 0.6667, 0.6667, 0.4283], ["Ga", 0.8333, 1.0, 0.4283], ["Ga", 0.6667, 0.1667, 0.4283], ["Ga", 0.8333, 0.5, 0.4283], ["Ga", 0.0, 0.8333, 0.4283], ["Ga", 1.0, 0.3333, 0.4283], ["N", 0.0, 0.5, 0.4148], ["N", 0.1667, 0.8333, 0.4148], ["N", 0.0, 0.0, 0.4148], ["N", 0.1667, 0.3333, 0.4148], ["N", 0.3333, 0.6667, 0.4148], ["N", 0.3333, 0.1667, 0.4148], ["N", 0.5, 0.5, 0.4148], ["N", 0.6667, 0.8333, 0.4148], ["N", 0.5, 0.0, 0.4148], ["N", 0.6667, 0.3333, 0.4148], ["N", 0.8333, 0.6667, 0.4148], ["N", 0.8333, 0.1667, 0.4148], ["Ga", 0.0, 0.5, 0.3734], ["Ga", 0.1667, 0.8333, 0.3734], ["Ga", 0.0, 0.0, 0.3734], ["Ga", 0.1667, 0.3333, 0.3734], ["Ga", 0.3333, 0.6667, 0.3734], ["Ga", 0.3333, 0.1667, 0.3734], ["Ga", 0.5, 0.5, 0.3734], ["Ga", 0.6667, 0.8333, 0.3734], ["Ga", 0.5, 0.0, 0.3734], ["Ga", 0.6667, 0.3333, 0.3734], ["Ga", 0.8333, 0.6667, 0.3734], ["Ga", 0.8333, 0.1667, 0.3734], ["N", 0.1667, 0.6667, 0.3599], ["N", 0.3333, 1.0, 0.3599], ["N", 0.1667, 0.1667, 0.3599], ["N", 0.3333, 0.5, 0.3599], ["N", 0.5, 0.8333, 0.3599], ["N", 0.5, 0.3333, 0.3599], ["N", 0.6667, 0.6667, 0.3599], ["N", 0.8333, 1.0, 0.3599], ["N", 0.6667, 0.1667, 0.3599], ["N", 0.8333, 0.5, 0.3599], ["N", 0.0, 0.8333, 0.3599], ["N", 1.0, 0.3333, 0.3599], ["H", 0.3333, 1.0, 0.3383], ["H", 0.1667, 0.1667, 0.3383], ["H", 0.3333, 0.5, 0.3383], ["H", 0.5, 0.8333, 0.3383], ["H", 0.6667, 0.6667, 0.3383], ["H", 0.6667, 0.1667, 0.3383], ["H", 0.8333, 0.5, 0.3383], ["H", 0.0, 0.8333, 0.3383], ["H", 1.0, 0.3333, 0.3383], ["Ga", 0.9967, 0.4979, 0.0013], ["Ga", 0.1626, 0.828, 0.002], ["Ga", 0.0009, 0.9987, 1.0], ["Ga", 0.1637, 0.3345, 0.9992], ["Ga", 0.3291, 0.6646, 0.9992], ["Ga", 0.3327, 0.1659, 0.0005], ["Ga", 0.4935, 0.4919, 0.001], ["Ga", 0.665, 0.8284, 0.999], ["Ga", 0.5007, 0.9973, 0.0002], ["Ga", 0.6626, 0.331, 0.0014], ["Ga", 0.8292, 0.6641, 0.0008], ["Ga", 0.8353, 0.1671, 0.996], ["N", 0.1646, 0.6646, 0.0144], ["N", 0.3314, 0.9967, 0.0133], ["N", 0.1675, 0.1685, 0.013], ["N", 0.3295, 0.5003, 0.0135], ["N", 0.4989, 0.8304, 0.0128], ["N", 0.4951, 0.3277, 0.0154], ["N", 0.6612, 0.6613, 0.0131], ["N", 0.8326, 0.9992, 0.0115], ["N", 0.6697, 0.1646, 0.0128], ["N", 0.8287, 0.4976, 0.0143], ["N", 0.9972, 0.8317, 0.0144], ["N", 0.9945, 0.3299, 0.0134], ["Ga", 0.1668, 0.6662, 0.0552], ["Ga", 0.3336, 0.9999, 0.0548], ["Ga", 0.1673, 0.1675, 0.0545], ["Ga", 0.3324, 0.5002, 0.0546], ["Ga", 0.4998, 0.8327, 0.0543], ["Ga", 0.4994, 0.3325, 0.0556], ["Ga", 0.6659, 0.6661, 0.0547], ["Ga", 0.8332, 0.0007, 0.0537], ["Ga", 0.6684, 0.1666, 0.0542], ["Ga", 0.8328, 0.4997, 0.0551], ["Ga", 0.9996, 0.8333, 0.0552], ["Ga", 0.9986, 0.332, 0.0544], ["N", 0.0, 0.5, 0.0684], ["N", 0.1667, 0.8333, 0.0684], ["N", 0.0, 0.0, 0.0684], ["N", 0.1667, 0.3333, 0.0684], ["N", 0.3333, 0.6667, 0.0684], ["N", 0.3333, 0.1667, 0.0684], ["N", 0.5, 0.5, 0.0684], ["N", 0.6667, 0.8333, 0.0684], ["N", 0.5, 0.0, 0.0684], ["N", 0.6667, 0.3333, 0.0684], ["N", 0.8333, 0.6667, 0.0684], ["N", 0.8333, 0.1667, 0.0684], ["Ga", 0.0, 0.5, 0.1098], ["Ga", 0.1667, 0.8333, 0.1098], ["Ga", 0.0, 0.0, 0.1098], ["Ga", 0.1667, 0.3333, 0.1098], ["Ga", 0.3333, 0.6667, 0.1098], ["Ga", 0.3333, 0.1667, 0.1098], ["Ga", 0.5, 0.5, 0.1098], ["Ga", 0.6667, 0.8333, 0.1098], ["Ga", 0.5, 0.0, 0.1098], ["Ga", 0.6667, 0.3333, 0.1098], ["Ga", 0.8333, 0.6667, 0.1098], ["Ga", 0.8333, 0.1667, 0.1098], ["N", 0.1667, 0.6667, 0.1233], ["N", 0.3333, 1.0, 0.1233], ["N", 0.1667, 0.1667, 0.1233], ["N", 0.3333, 0.5, 0.1233], ["N", 0.5, 0.8333, 0.1233], ["N", 0.5, 0.3333, 0.1233], ["N", 0.6667, 0.6667, 0.1233], ["N", 0.8333, 1.0, 0.1233], ["N", 0.6667, 0.1667, 0.1233], ["N", 0.8333, 0.5, 0.1233], ["N", 0.0, 0.8333, 0.1233], ["N", 1.0, 0.3333, 0.1233], ["Ga", 0.1667, 0.6667, 0.1647], ["Ga", 0.3333, 1.0, 0.1647], ["Ga", 0.1667, 0.1667, 0.1647], ["Ga", 0.3333, 0.5, 0.1647], ["Ga", 0.5, 0.8333, 0.1647], ["Ga", 0.5, 0.3333, 0.1647], ["Ga", 0.6667, 0.6667, 0.1647], ["Ga", 0.8333, 1.0, 0.1647], ["Ga", 0.6667, 0.1667, 0.1647], ["Ga", 0.8333, 0.5, 0.1647], ["Ga", 0.0, 0.8333, 0.1647], ["Ga", 1.0, 0.3333, 0.1647], ["N", 0.0, 0.5, 0.1782], ["N", 0.1667, 0.8333, 0.1782], ["N", 0.0, 0.0, 0.1782], ["N", 0.1667, 0.3333, 0.1782], ["N", 0.3333, 0.6667, 0.1782], ["N", 0.3333, 0.1667, 0.1782], ["N", 0.5, 0.5, 0.1782], ["N", 0.6667, 0.8333, 0.1782], ["N", 0.5, 0.0, 0.1782], ["N", 0.6667, 0.3333, 0.1782], ["N", 0.8333, 0.6667, 0.1782], ["N", 0.8333, 0.1667, 0.1782], ["Ga", 0.0, 0.5, 0.2195], ["Ga", 0.1667, 0.8333, 0.2195], ["Ga", 0.0, 0.0, 0.2195], ["Ga", 0.1667, 0.3333, 0.2195], ["Ga", 0.3333, 0.6667, 0.2195], ["Ga", 0.3333, 0.1667, 0.2195], ["Ga", 0.5, 0.5, 0.2195], ["Ga", 0.6667, 0.8333, 0.2195], ["Ga", 0.5, 0.0, 0.2195], ["Ga", 0.6667, 0.3333, 0.2195], ["Ga", 0.8333, 0.6667, 0.2195], ["Ga", 0.8333, 0.1667, 0.2195], ["N", 0.1667, 0.6667, 0.2331], ["N", 0.3333, 1.0, 0.2331], ["N", 0.1667, 0.1667, 0.2331], ["N", 0.3333, 0.5, 0.2331], ["N", 0.5, 0.8333, 0.2331], ["N", 0.5, 0.3333, 0.2331], ["N", 0.6667, 0.6667, 0.2331], ["N", 0.8333, 1.0, 0.2331], ["N", 0.6667, 0.1667, 0.2331], ["N", 0.8333, 0.5, 0.2331], ["N", 0.0, 0.8333, 0.2331], ["N", 1.0, 0.3333, 0.2331], ["H", 0.3333, 1.0, 0.2546], ["H", 0.1667, 0.1667, 0.2546], ["H", 0.3333, 0.5, 0.2546], ["H", 0.5, 0.8333, 0.2546], ["H", 0.6667, 0.6667, 0.2546], ["H", 0.6667, 0.1667, 0.2546], ["H", 0.8333, 0.5, 0.2546], ["H", 0.0, 0.8333, 0.2546], ["H", 1.0, 0.3333, 0.2546], ["O", 0.5264, 0.7994, 0.6752], ["O", 0.4544, 0.5477, 0.7274], ["O", 0.1313, 0.8372, 0.8556], ["O", 0.5592, 0.7589, 0.7751], ["O", 0.6453, 0.9272, 0.7264], ["O", 0.0069, 0.5397, 0.8597], ["Ge", 0.8925, 0.9481, 0.8054], ["Ge", 0.3291, 0.652, 0.9276], ["O", 0.6859, 0.8068, 0.633], ["O", 0.8484, 0.2143, 0.7349], ["O", 0.035, 0.0131, 0.9617], ["O", 0.3137, 0.4915, 0.92], ["Ge", 0.6589, 0.933, 0.7638], ["Ge", 0.5118, 0.1701, 0.9464], ["O", 0.357, 0.7528, 0.7405], ["O", 0.6074, 0.5812, 0.9201], ["O", 0.6165, 0.4271, 0.7198], ["Ge", 0.0659, 0.5504, 0.6937], ["O", 0.7155, 0.4872, 0.8283], ["O", 0.4777, 0.0541, 0.7282], ["O", 0.8994, 0.8046, 0.6692], ["O", 0.6978, 0.5821, 0.773], ["O", 0.9029, 0.2243, 0.6331], ["O", 0.848, 0.1691, 0.9547], ["O", 0.1477, 0.8482, 0.6324], ["O", 0.4301, 0.3359, 0.8444], ["O", 0.2304, 0.6598, 0.8986], ["O", 0.5004, 0.7681, 0.9161], ["O", 0.5119, 0.9778, 0.831], ["O", 0.9892, 0.3824, 0.9114], ["Ge", 0.3477, 0.3367, 0.6462], ["Ge", 0.0803, 0.9345, 0.8767], ["Ge", 0.0774, 0.6835, 0.8363], ["Ge", 0.4997, 0.0497, 0.7988], ["O", 0.6231, 0.8079, 0.8579], ["Ge", 0.0687, 0.9084, 0.6546], ["O", 0.3462, 0.189, 0.6331], ["O", 0.8396, 0.6734, 0.9619], ["Ge", 0.9226, 0.3731, 0.7493], ["O", 0.8306, 0.9825, 0.7732], ["O", 0.1318, 0.8184, 0.9612], ["Ge", 0.7392, 0.6992, 0.6515], ["O", 0.992, 0.5187, 0.9631], ["Ge", 0.0114, 0.2751, 0.9365], ["O", 0.3481, 0.8684, 0.6872], ["O", 0.3988, 0.5799, 0.8316], ["Ge", 0.5156, 0.952, 0.7044], ["O", 0.1076, 0.2309, 0.7542], ["Ge", 0.323, 0.991, 0.7461], ["O", 0.6365, 0.0642, 0.7786], ["O", 0.6287, 0.2454, 0.8566], ["Y", 0.1825, 0.6798, 0.7721], ["Ge", 0.5192, 0.4862, 0.7007], ["O", 0.0032, 0.9663, 0.7313], ["Ge", 0.595, 0.0773, 0.8635], ["O", 0.0513, 0.6968, 0.6894], ["Ge", 0.1117, 0.073, 0.7586], ["O", 0.9045, 0.8681, 0.8722], ["O", 0.1417, 0.9648, 0.6881], ["Ge", 0.0076, 0.1643, 0.6519], ["O", 0.0633, 0.1814, 0.9135], ["O", 0.3276, 0.1159, 0.9588], ["O", 0.0345, 0.0302, 0.6331], ["O", 0.7521, 0.0864, 0.8769], ["Ge", 0.5695, 0.322, 0.8321], ["O", 0.9758, 0.6552, 0.8045], ["O", 0.8751, 0.034, 0.8343], ["Ge", 0.9714, 0.6496, 0.9485], ["Ge", 0.1553, 0.9808, 0.9459], ["O", 0.4712, 0.4944, 0.6312], ["Ge", 0.43, 0.6528, 0.7503], ["O", 0.6385, 0.6258, 0.6811], ["O", 0.8149, 0.4379, 0.7591], ["O", 0.0628, 0.0004, 0.7926], ["O", 0.4316, 0.422, 0.9659], ["O", 0.1773, 0.311, 0.6336], ["Ge", 0.4374, 0.4449, 0.9301], ["O", 0.8108, 0.7743, 0.8161], ["O", 0.139, 0.3518, 0.9619], ["Ge", 0.6621, 0.9494, 0.6554], ["O", 0.5159, 0.2138, 0.8018], ["Ge", 0.2094, 0.2452, 0.8909], ["O", 0.3418, 0.9347, 0.7811], ["O", 0.2216, 0.373, 0.8679], ["O", 0.6414, 0.0654, 0.6802], ["O", 0.3077, 0.6899, 0.9615], ["O", 0.2268, 0.7024, 0.82], ["Ge", 0.3459, 0.7384, 0.6652], ["Ge", 0.6526, 0.7537, 0.9268], ["Y", 0.4133, 0.754, 0.8542], ["O", 0.7793, 0.6069, 0.6279], ["O", 0.0666, 0.2159, 0.6855], ["O", 0.1588, 0.8373, 0.7406], ["O", 0.4756, 0.9436, 0.8846], ["Ge", 0.8759, 0.3718, 0.6454], ["O", 0.8368, 0.0141, 0.6672], ["Ge", 0.7966, 0.6207, 0.8039], ["O", 0.3661, 0.2894, 0.9105], ["Y", 0.6414, 0.0132, 0.9226], ["O", 0.3466, 0.745, 0.6289], ["O", 0.2231, 0.5746, 0.6793], ["Y", 0.8947, 0.0782, 0.7124], ["Ge", 0.7868, 0.9371, 0.8671], ["O", 0.1469, 0.9378, 0.9111], ["O", 0.014, 0.5151, 0.6296], ["O", 0.622, 0.3227, 0.9639], ["Ge", 0.0357, 0.8215, 0.7122], ["O", 0.0229, 0.4038, 0.7814], ["O", 0.0631, 0.5195, 0.7311], ["Ge", 0.7529, 0.5368, 0.742], ["O", 0.8764, 0.6969, 0.7285], ["O", 0.6603, 0.8236, 0.9604], ["Ge", 0.1593, 0.3625, 0.7799], ["O", 0.58, 0.1728, 0.9143], ["O", 0.7675, 0.9073, 0.9091], ["Ge", 0.0451, 0.543, 0.8957], ["O", 0.2865, 0.1251, 0.7517], ["O", 0.9705, 0.6339, 0.9121], ["O", 0.5156, 0.0209, 0.9613], ["O", 0.3791, 0.3527, 0.6828], ["O", 0.2871, 0.5366, 0.7723], ["O", 0.1807, 0.1098, 0.8677], ["O", 0.915, 0.3971, 0.6817], ["Ge", 0.3223, 0.4068, 0.8368], ["O", 0.7117, 0.3175, 0.6321], ["O", 0.2057, 0.3037, 0.8093], ["O", 0.6375, 0.0062, 0.6222]]}, "structure_after_r2scan": {"lattice_angstrom": [[9.567, 5.524, 0.0], [-9.567, 5.524, 0.0], [0.0, 0.0, 47.319]], "sites_fractional": [["Ga", 0.0057, 0.5045, 0.591], ["Ga", 0.1685, 0.8342, 0.5946], ["Ga", 0.0071, 0.0035, 0.5921], ["Ga", 0.1676, 0.3331, 0.5929], ["Ga", 0.3349, 0.6726, 0.5933], ["Ga", 0.341, 0.1685, 0.5939], ["Ga", 0.5019, 0.502, 0.5926], ["Ga", 0.6691, 0.8337, 0.5934], ["Ga", 0.5133, 0.9977, 0.5931], ["Ga", 0.6758, 0.3369, 0.5941], ["Ga", 0.8306, 0.6614, 0.5914], ["Ga", 0.8279, 0.1633, 0.5943], ["N", 0.17, 0.6723, 0.5789], ["N", 0.3415, 0.0001, 0.5818], ["N", 0.1731, 0.1685, 0.5793], ["N", 0.3316, 0.5024, 0.5802], ["N", 0.5036, 0.8298, 0.5783], ["N", 0.5074, 0.3362, 0.5802], ["N", 0.6661, 0.6673, 0.5786], ["N", 0.8385, 0.0021, 0.5807], ["N", 0.6699, 0.1701, 0.5785], ["N", 0.8372, 0.5004, 0.5781], ["N", 0.0002, 0.8336, 0.5801], ["N", 0.0011, 0.3315, 0.5795], ["Ga", 0.1673, 0.6678, 0.5381], ["Ga", 0.3349, 0.0, 0.5392], ["Ga", 0.1679, 0.1673, 0.5381], ["Ga", 0.3328, 0.5008, 0.5386], ["Ga", 0.5004, 0.8327, 0.5378], ["Ga", 0.5018, 0.3338, 0.5387], ["Ga", 0.6661, 0.6669, 0.5379], ["Ga", 0.8337, 0.0006, 0.5386], ["Ga", 0.6674, 0.1676, 0.538], ["Ga", 0.8331, 0.4993, 0.5377], ["Ga", 1.0, 0.8331, 0.5384], ["Ga", 0.0, 0.3327, 0.5384], ["N", 0.0, 0.5, 0.5245], ["N", 0.1667, 0.8333, 0.5245], ["N", 0.0, 0.0, 0.5245], ["N", 0.1667, 0.3333, 0.5245], ["N", 0.3333, 0.6667, 0.5245], ["N", 0.3333, 0.1667, 0.5245], ["N", 0.5, 0.5, 0.5245], ["N", 0.6667, 0.8333, 0.5245], ["N", 0.5, 0.0, 0.5245], ["N", 0.6667, 0.3333, 0.5245], ["N", 0.8333, 0.6667, 0.5245], ["N", 0.8333, 0.1667, 0.5245], ["Ga", 0.0, 0.5, 0.4832], ["Ga", 0.1667, 0.8333, 0.4832], ["Ga", 0.0, 0.0, 0.4832], ["Ga", 0.1667, 0.3333, 0.4832], ["Ga", 0.3333, 0.6667, 0.4832], ["Ga", 0.3333, 0.1667, 0.4832], ["Ga", 0.5, 0.5, 0.4832], ["Ga", 0.6667, 0.8333, 0.4832], ["Ga", 0.5, 0.0, 0.4832], ["Ga", 0.6667, 0.3333, 0.4832], ["Ga", 0.8333, 0.6667, 0.4832], ["Ga", 0.8333, 0.1667, 0.4832], ["N", 0.1667, 0.6667, 0.4696], ["N", 0.3333, 1.0, 0.4696], ["N", 0.1667, 0.1667, 0.4696], ["N", 0.3333, 0.5, 0.4696], ["N", 0.5, 0.8333, 0.4696], ["N", 0.5, 0.3333, 0.4696], ["N", 0.6667, 0.6667, 0.4696], ["N", 0.8333, 1.0, 0.4696], ["N", 0.6667, 0.1667, 0.4696], ["N", 0.8333, 0.5, 0.4696], ["N", 0.0, 0.8333, 0.4696], ["N", 1.0, 0.3333, 0.4696], ["Ga", 0.1667, 0.6667, 0.4283], ["Ga", 0.3333, 1.0, 0.4283], ["Ga", 0.1667, 0.1667, 0.4283], ["Ga", 0.3333, 0.5, 0.4283], ["Ga", 0.5, 0.8333, 0.4283], ["Ga", 0.5, 0.3333, 0.4283], ["Ga", 0.6667, 0.6667, 0.4283], ["Ga", 0.8333, 1.0, 0.4283], ["Ga", 0.6667, 0.1667, 0.4283], ["Ga", 0.8333, 0.5, 0.4283], ["Ga", 0.0, 0.8333, 0.4283], ["Ga", 1.0, 0.3333, 0.4283], ["N", 0.0, 0.5, 0.4148], ["N", 0.1667, 0.8333, 0.4148], ["N", 0.0, 0.0, 0.4148], ["N", 0.1667, 0.3333, 0.4148], ["N", 0.3333, 0.6667, 0.4148], ["N", 0.3333, 0.1667, 0.4148], ["N", 0.5, 0.5, 0.4148], ["N", 0.6667, 0.8333, 0.4148], ["N", 0.5, 0.0, 0.4148], ["N", 0.6667, 0.3333, 0.4148], ["N", 0.8333, 0.6667, 0.4148], ["N", 0.8333, 0.1667, 0.4148], ["Ga", 0.0, 0.5, 0.3734], ["Ga", 0.1667, 0.8333, 0.3734], ["Ga", 0.0, 0.0, 0.3734], ["Ga", 0.1667, 0.3333, 0.3734], ["Ga", 0.3333, 0.6667, 0.3734], ["Ga", 0.3333, 0.1667, 0.3734], ["Ga", 0.5, 0.5, 0.3734], ["Ga", 0.6667, 0.8333, 0.3734], ["Ga", 0.5, 0.0, 0.3734], ["Ga", 0.6667, 0.3333, 0.3734], ["Ga", 0.8333, 0.6667, 0.3734], ["Ga", 0.8333, 0.1667, 0.3734], ["N", 0.1667, 0.6667, 0.3599], ["N", 0.3333, 1.0, 0.3599], ["N", 0.1667, 0.1667, 0.3599], ["N", 0.3333, 0.5, 0.3599], ["N", 0.5, 0.8333, 0.3599], ["N", 0.5, 0.3333, 0.3599], ["N", 0.6667, 0.6667, 0.3599], ["N", 0.8333, 1.0, 0.3599], ["N", 0.6667, 0.1667, 0.3599], ["N", 0.8333, 0.5, 0.3599], ["N", 0.0, 0.8333, 0.3599], ["N", 1.0, 0.3333, 0.3599], ["H", 0.3333, 1.0, 0.3383], ["H", 0.1667, 0.1667, 0.3383], ["H", 0.3333, 0.5, 0.3383], ["H", 0.5, 0.8333, 0.3383], ["H", 0.6667, 0.6667, 0.3383], ["H", 0.6667, 0.1667, 0.3383], ["H", 0.8333, 0.5, 0.3383], ["H", 0.0, 0.8333, 0.3383], ["H", 1.0, 0.3333, 0.3383], ["Ga", 0.9975, 0.4975, 0.0013], ["Ga", 0.1635, 0.8278, 0.0019], ["Ga", 0.0021, 0.9987, 0.0002], ["Ga", 0.165, 0.3345, 0.9994], ["Ga", 0.3298, 0.6644, 0.9994], ["Ga", 0.3342, 0.1666, 0.0001], ["Ga", 0.4938, 0.4912, 0.0011], ["Ga", 0.6659, 0.8286, 0.9989], ["Ga", 0.5012, 0.9972, 0.0002], ["Ga", 0.6633, 0.3306, 0.0008], ["Ga", 0.8302, 0.6643, 0.0006], ["Ga", 0.8366, 0.1666, 0.9964], ["N", 0.1654, 0.6645, 0.0144], ["N", 0.3322, 0.9972, 0.013], ["N", 0.1692, 0.1688, 0.013], ["N", 0.3304, 0.5003, 0.0136], ["N", 0.4999, 0.8305, 0.0128], ["N", 0.4966, 0.3274, 0.0152], ["N", 0.6619, 0.6613, 0.0129], ["N", 0.8336, 0.9989, 0.0117], ["N", 0.6706, 0.1647, 0.0126], ["N", 0.829, 0.4973, 0.014], ["N", 0.9982, 0.8313, 0.0144], ["N", 0.9956, 0.3298, 0.0135], ["Ga", 0.1668, 0.6663, 0.0553], ["Ga", 0.3335, 0.0, 0.0548], ["Ga", 0.1676, 0.1677, 0.0546], ["Ga", 0.3324, 0.5002, 0.0547], ["Ga", 0.4999, 0.8327, 0.0544], ["Ga", 0.4995, 0.3324, 0.0556], ["Ga", 0.666, 0.6661, 0.0546], ["Ga", 0.8333, 0.0007, 0.0539], ["Ga", 0.6684, 0.1668, 0.0542], ["Ga", 0.8326, 0.4996, 0.055], ["Ga", 0.9996, 0.8332, 0.0553], ["Ga", 0.9987, 0.3321, 0.0545], ["N", 0.0, 0.5, 0.0684], ["N", 0.1667, 0.8333, 0.0684], ["N", 0.0, 0.0, 0.0684], ["N", 0.1667, 0.3333, 0.0684], ["N", 0.3333, 0.6667, 0.0684], ["N", 0.3333, 0.1667, 0.0684], ["N", 0.5, 0.5, 0.0684], ["N", 0.6667, 0.8333, 0.0684], ["N", 0.5, 0.0, 0.0684], ["N", 0.6667, 0.3333, 0.0684], ["N", 0.8333, 0.6667, 0.0684], ["N", 0.8333, 0.1667, 0.0684], ["Ga", 0.0, 0.5, 0.1098], ["Ga", 0.1667, 0.8333, 0.1098], ["Ga", 0.0, 0.0, 0.1098], ["Ga", 0.1667, 0.3333, 0.1098], ["Ga", 0.3333, 0.6667, 0.1098], ["Ga", 0.3333, 0.1667, 0.1098], ["Ga", 0.5, 0.5, 0.1098], ["Ga", 0.6667, 0.8333, 0.1098], ["Ga", 0.5, 0.0, 0.1098], ["Ga", 0.6667, 0.3333, 0.1098], ["Ga", 0.8333, 0.6667, 0.1098], ["Ga", 0.8333, 0.1667, 0.1098], ["N", 0.1667, 0.6667, 0.1233], ["N", 0.3333, 1.0, 0.1233], ["N", 0.1667, 0.1667, 0.1233], ["N", 0.3333, 0.5, 0.1233], ["N", 0.5, 0.8333, 0.1233], ["N", 0.5, 0.3333, 0.1233], ["N", 0.6667, 0.6667, 0.1233], ["N", 0.8333, 1.0, 0.1233], ["N", 0.6667, 0.1667, 0.1233], ["N", 0.8333, 0.5, 0.1233], ["N", 0.0, 0.8333, 0.1233], ["N", 1.0, 0.3333, 0.1233], ["Ga", 0.1667, 0.6667, 0.1647], ["Ga", 0.3333, 1.0, 0.1647], ["Ga", 0.1667, 0.1667, 0.1647], ["Ga", 0.3333, 0.5, 0.1647], ["Ga", 0.5, 0.8333, 0.1647], ["Ga", 0.5, 0.3333, 0.1647], ["Ga", 0.6667, 0.6667, 0.1647], ["Ga", 0.8333, 1.0, 0.1647], ["Ga", 0.6667, 0.1667, 0.1647], ["Ga", 0.8333, 0.5, 0.1647], ["Ga", 0.0, 0.8333, 0.1647], ["Ga", 1.0, 0.3333, 0.1647], ["N", 0.0, 0.5, 0.1782], ["N", 0.1667, 0.8333, 0.1782], ["N", 0.0, 0.0, 0.1782], ["N", 0.1667, 0.3333, 0.1782], ["N", 0.3333, 0.6667, 0.1782], ["N", 0.3333, 0.1667, 0.1782], ["N", 0.5, 0.5, 0.1782], ["N", 0.6667, 0.8333, 0.1782], ["N", 0.5, 0.0, 0.1782], ["N", 0.6667, 0.3333, 0.1782], ["N", 0.8333, 0.6667, 0.1782], ["N", 0.8333, 0.1667, 0.1782], ["Ga", 0.0, 0.5, 0.2195], ["Ga", 0.1667, 0.8333, 0.2195], ["Ga", 0.0, 0.0, 0.2195], ["Ga", 0.1667, 0.3333, 0.2195], ["Ga", 0.3333, 0.6667, 0.2195], ["Ga", 0.3333, 0.1667, 0.2195], ["Ga", 0.5, 0.5, 0.2195], ["Ga", 0.6667, 0.8333, 0.2195], ["Ga", 0.5, 0.0, 0.2195], ["Ga", 0.6667, 0.3333, 0.2195], ["Ga", 0.8333, 0.6667, 0.2195], ["Ga", 0.8333, 0.1667, 0.2195], ["N", 0.1667, 0.6667, 0.2331], ["N", 0.3333, 1.0, 0.2331], ["N", 0.1667, 0.1667, 0.2331], ["N", 0.3333, 0.5, 0.2331], ["N", 0.5, 0.8333, 0.2331], ["N", 0.5, 0.3333, 0.2331], ["N", 0.6667, 0.6667, 0.2331], ["N", 0.8333, 1.0, 0.2331], ["N", 0.6667, 0.1667, 0.2331], ["N", 0.8333, 0.5, 0.2331], ["N", 0.0, 0.8333, 0.2331], ["N", 1.0, 0.3333, 0.2331], ["H", 0.3333, 1.0, 0.2546], ["H", 0.1667, 0.1667, 0.2546], ["H", 0.3333, 0.5, 0.2546], ["H", 0.5, 0.8333, 0.2546], ["H", 0.6667, 0.6667, 0.2546], ["H", 0.6667, 0.1667, 0.2546], ["H", 0.8333, 0.5, 0.2546], ["H", 0.0, 0.8333, 0.2546], ["H", 1.0, 0.3333, 0.2546], ["O", 0.5262, 0.799, 0.6741], ["O", 0.4354, 0.5462, 0.7238], ["O", 0.1274, 0.8301, 0.8572], ["O", 0.5623, 0.7503, 0.7726], ["O", 0.6406, 0.9325, 0.7258], ["O", 0.006, 0.5338, 0.8601], ["Ge", 0.8823, 0.9461, 0.805], ["Ge", 0.3308, 0.6469, 0.9278], ["O", 0.6883, 0.8089, 0.6328], ["O", 0.843, 0.2109, 0.7349], ["O", 0.0375, 0.0138, 0.962], ["O", 0.3164, 0.4867, 0.9201], ["Ge", 0.6528, 0.9276, 0.7631], ["Ge", 0.5144, 0.1649, 0.9455], ["O", 0.3518, 0.7516, 0.7427], ["O", 0.6107, 0.5758, 0.9211], ["O", 0.6096, 0.4288, 0.7211], ["Ge", 0.0668, 0.5491, 0.6938], ["O", 0.7127, 0.4877, 0.8298], ["O", 0.4737, 0.0573, 0.7289], ["O", 0.8961, 0.8046, 0.6695], ["O", 0.6913, 0.5717, 0.774], ["O", 0.9038, 0.2249, 0.6332], ["O", 0.8507, 0.1658, 0.955], ["O", 0.145, 0.8476, 0.6327], ["O", 0.4263, 0.3357, 0.8441], ["O", 0.2295, 0.6533, 0.8991], ["O", 0.5031, 0.7614, 0.9168], ["O", 0.5029, 0.9805, 0.8346], ["O", 0.9886, 0.3761, 0.9114], ["Ge", 0.3478, 0.3349, 0.6458], ["Ge", 0.0773, 0.9331, 0.8765], ["Ge", 0.0726, 0.6792, 0.837], ["Ge", 0.4982, 0.0468, 0.8014], ["O", 0.6163, 0.8032, 0.8584], ["Ge", 0.0647, 0.9058, 0.655], ["O", 0.3451, 0.1873, 0.6326], ["O", 0.8409, 0.6734, 0.9616], ["Ge", 0.9224, 0.3709, 0.7489], ["O", 0.8263, 0.979, 0.7718], ["O", 0.1328, 0.8168, 0.9611], ["Ge", 0.7371, 0.6987, 0.6514], ["O", 0.9923, 0.5171, 0.9631], ["Ge", 0.0144, 0.2725, 0.9368], ["O", 0.3464, 0.8658, 0.6882], ["O", 0.3901, 0.5786, 0.8321], ["Ge", 0.5145, 0.9616, 0.7044], ["O", 0.1035, 0.2269, 0.755], ["Ge", 0.3221, 0.9896, 0.7482], ["O", 0.6305, 0.0516, 0.7811], ["O", 0.6201, 0.2459, 0.8592], ["Y", 0.177, 0.6745, 0.773], ["Ge", 0.5149, 0.485, 0.7004], ["O", 0.0075, 0.9668, 0.7321], ["Ge", 0.5826, 0.0789, 0.8685], ["O", 0.0457, 0.6923, 0.6909], ["Ge", 0.1102, 0.0707, 0.7602], ["O", 0.9067, 0.8772, 0.8684], ["O", 0.1388, 0.9609, 0.6885], ["Ge", 0.0066, 0.1643, 0.6524], ["O", 0.0677, 0.1785, 0.9142], ["O", 0.3298, 0.112, 0.9578], ["O", 0.0311, 0.0291, 0.6336], ["O", 0.7426, 0.0801, 0.8787], ["Ge", 0.5674, 0.3217, 0.8332], ["O", 0.9698, 0.6545, 0.8058], ["O", 0.8549, 0.0316, 0.8327], ["Ge", 0.9726, 0.6484, 0.9484], ["Ge", 0.1547, 0.9788, 0.9458], ["O", 0.472, 0.4933, 0.6311], ["Ge", 0.4224, 0.6462, 0.7498], ["O", 0.6376, 0.6246, 0.6812], ["O", 0.8216, 0.4439, 0.7582], ["O", 0.0551, 0.9987, 0.794], ["O", 0.4305, 0.4167, 0.9663], ["O", 0.177, 0.3101, 0.6338], ["Ge", 0.44, 0.4408, 0.9306], ["O", 0.7978, 0.7714, 0.815], ["O", 0.1409, 0.3535, 0.9621], ["Ge", 0.6601, 0.9512, 0.6553], ["O", 0.5231, 0.2152, 0.8029], ["Ge", 0.2129, 0.2433, 0.8913], ["O", 0.3412, 0.9345, 0.783], ["O", 0.2177, 0.3682, 0.8685], ["O", 0.6316, 0.0683, 0.6786], ["O", 0.3091, 0.6869, 0.9615], ["O", 0.2217, 0.7002, 0.8202], ["Ge", 0.347, 0.7401, 0.6651], ["Ge", 0.6561, 0.7487, 0.9271], ["Y", 0.4078, 0.7541, 0.8553], ["O", 0.7799, 0.6073, 0.6281], ["O", 0.0659, 0.2145, 0.6861], ["O", 0.1579, 0.8361, 0.7419], ["O", 0.4646, 0.9354, 0.8877], ["Ge", 0.8749, 0.3711, 0.6454], ["O", 0.8329, 0.0172, 0.6683], ["Ge", 0.7908, 0.6186, 0.8047], ["O", 0.3711, 0.2874, 0.9104], ["Y", 0.6498, 0.0061, 0.9246], ["O", 0.3444, 0.7485, 0.6288], ["O", 0.223, 0.5755, 0.6787], ["Y", 0.8979, 0.0772, 0.7135], ["Ge", 0.7795, 0.9365, 0.8662], ["O", 0.1308, 0.9263, 0.9115], ["O", 0.0131, 0.5141, 0.6296], ["O", 0.6222, 0.3178, 0.9631], ["Ge", 0.0356, 0.8208, 0.7134], ["O", 0.0191, 0.4016, 0.7815], ["O", 0.067, 0.5134, 0.7308], ["Ge", 0.7512, 0.5378, 0.7423], ["O", 0.8723, 0.7005, 0.7295], ["O", 0.6669, 0.8273, 0.9601], ["Ge", 0.1542, 0.3587, 0.7806], ["O", 0.5918, 0.1702, 0.9139], ["O", 0.7709, 0.8994, 0.9087], ["Ge", 0.044, 0.5375, 0.896], ["O", 0.2856, 0.1233, 0.7546], ["O", 0.9689, 0.6284, 0.9121], ["O", 0.5187, 0.0184, 0.9612], ["O", 0.3801, 0.3472, 0.6823], ["O", 0.2845, 0.5304, 0.7727], ["O", 0.1889, 0.108, 0.8686], ["O", 0.9147, 0.397, 0.6817], ["Ge", 0.3176, 0.4061, 0.8373], ["O", 0.7112, 0.3176, 0.6319], ["O", 0.1989, 0.3007, 0.8103], ["O", 0.6392, 0.0083, 0.622]]}, "definitions": "The barrier for holes is the channel's valence edge less the insulator's, and that for electrons is the insulator's conduction edge less the channel's. By our own rule, the glass's valence edge passes over one filled level for every 20 anions, which in oxides usually puts it 0.2 to 0.7 eV under the highest, and with nitrogen can put it further. Its conduction edge passes over up to as many empty levels that are spread over fewer than ten atoms.", "run_times": ["r²SCAN and HSE06 on the channel's crystal (4 atoms): 11 s on 16 vCPUs (Intel Xeon).", "melt, quench and vibrations of the glass with PET-MAD, 6 runs (112 atoms): 849 to 1,936 s each on 4 vCPUs (AMD EPYC, Intel Xeon).", "r²SCAN relaxation of the glass in the DFT code, 6 runs (112 atoms): 132 to 622 s each on 16 vCPUs (AMD EPYC, Intel Xeon).", "levels of the glass in the DFT code, once with HSE06 and twice with dielectric-dependent PBE0, 6 runs (112 atoms): 370 to 989 s each on 16 vCPUs (AMD EPYC, Intel Xeon).", "melt and quench of the insulator on the channel with PET-MAD, 10 runs (295 atoms): 772 to 1,711 s each on 16 vCPUs (AMD EPYC, Intel Xeon).", "r²SCAN relaxation of the stack in the DFT code, 10 runs (385 atoms): 399 to 1,379 s each on 16 vCPUs (AMD EPYC, Intel Xeon)."]}